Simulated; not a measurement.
{"formula": "Zr2V2FeCo", "space_group": "Amm2", "property": "plasma frequency and Fermi velocity", "method": {"name": "r²SCAN", "program": "The DFT code and BoltzTraP2 26.3.1", "known_error": "In our tests on 28 metals, its plasma frequencies missed the measured ones by 13% in the median and were mostly too high, most of all in the magnets Fe and FeSn, at 1.7 and 2.6 times the measured."}, "notes": ["BoltzTraP2 interpolated the bands from 1704 irreducible k-points. The sums over the Fermi surface are at 300 K, without spin–orbit coupling. The plasma frequency is Drude's, unscreened. All electrons are taken to have one mean free path λ, which isn't calculated. Correlations that make electrons heavier are left out.", "These are the figures of the magnetic order that is given, and can change much with that order.", "The remaining notes are on the crystal's structure and ground state.", "r²SCAN puts the magnetic metals Cr, Fe and Co too low in energy beside many of their compounds, so one that has been made can seem unstable, most of all where that element is among its competing phases.", "r²SCAN can give a metal moments that are too large, or that the real one lacks, and can choose the wrong order."], "values": {"plasma_frequency_eV": 1.36, "rms_fermi_velocity_1e5_m_per_s": 1.14, "resistivity_times_mean_free_path_1e-16_ohm_m2": 33.4, "lowest_plasma_frequency_eV": 1.12, "highest_plasma_frequency_eV": 1.6, "resistivity_times_mean_free_path_along_best_axis_1e-16_ohm_m2": 26.7, "resistivity_times_mean_free_path_along_worst_axis_1e-16_ohm_m2": 46.8}, "structure": {"cell": {"a": 8.166, "b": 5.189, "c": 8.801}, "sites": [["Zr", "4c", 0.1994, 0, 0], ["Zr", "4c", 0.3162, 0, 0.3334], ["V", "2a", 0, 0, 0.493], ["V", "2b", 0.5, 0, 0.8243], ["V", "4d", 0, 0.2493, 0.251], ["Fe", "4c", 0.2572, 0, 0.6642], ["Co", "4e", 0.5, 0.2475, 0.0733]], "relaxed_in": "r²SCAN", "starting_structure": "a calculated one, made by putting other elements into a structure from the Materials Project or the Crystallography Open Database and relaxing it with the learned potential PET-OMat"}, "ground_state": {"method": "r²SCAN", "program": "dft", "energy_above_hull_meV_per_atom": 52, "magnetic_order": "antiferromagnetic"}, "notes_on_the_results": {"notes": ["The plasma frequency is 1.60 eV along b, 1.33 along a and 1.12 along c, with a root mean square of 1.36. On their own k-mesh, these sums have 0.86 states per eV and atom at the Fermi level.", "The resistivity times λ is 26.7 × 10⁻¹⁶ Ω m² along b, 32.3 along a and 46.8 along c, with a harmonic mean of 33.4."]}, "run_times": {"this_property": ["r²SCAN single point with band energies, 20 runs (24 atoms, 240 k-points, spin-polarised): from 1.9 min (bands at 48 k-points) to 9.1 min (bands at 228 k-points) on 16 vCPUs, summing to 91 min.", "BoltzTraP2, band interpolation and Boltzmann transport, 5 runs (24 atoms): from 4 s (32 bands, 48 irreducible k-points) to 22 s (32 bands, 1,704 irreducible k-points) on 4 vCPUs, summing to 52 s.", "Together these used 24 vCPU-hours."]}}